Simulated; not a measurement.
{"formula": "Pb4MgSe5", "space_group": "R-3m", "property": "relaxed structure and formation energy", "method": {"name": "r²SCAN+rVV10", "program": "dft"}, "notes": ["A learned potential took the relaxation's first steps, and DFT finished it. No distortion of lower symmetry was looked for, except any that an order of spins or orbitals brings, so the crystal may be unstable against one.", "The values with spin–orbit coupling rest on a further run, with no atom moved. All the others leave it out. In our tests on four compounds of Pb, formation energies lay 0.12 eV per atom below measured enthalpies on average without the coupling, and 0.03 below with it.", "The hull is built from a list of measured and predicted phases of these elements, in the same method. Most of those were relaxed by a learned potential and then loosely by DFT, which in a few left the potential's cell as it was.", "Without spin–orbit coupling, which lowers free atoms of Tl, Pb, Bi and Po, the cohesive energy is too high.", "A label such as Pb1 counts that element's sites, in the structure's order.", "The formation energy is relative to fcc Pb, hcp Mg and trigonal Se.", "Our list of phases has no other structure of this formula, so none was compared.", "Its two gaps alone don't show whether spin–orbit coupling has inverted the bands.", "Without spin–orbit coupling, the gap in r²SCAN+rVV10 of a compound of Pb, Bi or Po can be far wider than the real one, as it is in PbTe and Bi₂Te₃.", "With spin–orbit coupling a gap in r²SCAN+rVV10 is usually too narrow, unless the bands are inverted, so it needn't be nearer the real one than the gap without."], "caution": "Some of these results are doubtful; see the notes after them.", "structure": {"cell": {"a": 4.237, "c": 52.553}, "sites": [["Pb", "6c", 0, 0, 0.2013], ["Pb", "6c", 0, 0, 0.3962], ["Mg", "3a", 0, 0, 0], ["Se", "3b", 0, 0, 0.5], ["Se", "6c", 0, 0, 0.0974], ["Se", "6c", 0, 0, 0.3062]], "relaxed_in": "r²SCAN+rVV10", "before_relaxation": {"source": "a calculated one from the Alexandria database", "space_group": "R-3m", "cell": {"a": 4.283, "c": 53.016}, "sites": [["Pb", "6c", 0, 0, 0.2013], ["Pb", "6c", 0, 0, 0.3961], ["Mg", "3a", 0, 0, 0], ["Se", "3b", 0, 0, 0.5], ["Se", "6c", 0, 0, 0.0973], ["Se", "6c", 0, 0, 0.3064]]}}, "values": {"formation_energy_eV_per_atom": -0.798, "energy_above_hull_meV_per_atom": 32, "cohesive_energy_eV_per_atom": 3.57, "band_gap_eV": 0.49, "gap_is_direct": false, "least_direct_gap_eV": 0.69, "density_g_per_cm3": 7.61, "volume_Å3_per_atom": 27.23, "magnetic_order": "none", "formation_energy_with_spin_orbit_eV_per_atom": -0.713, "band_gap_with_spin_orbit_eV": 0.1, "least_direct_gap_with_spin_orbit_eV": 0.19, "dimensions_of_bonding": 3, "is_polar": false, "nearest_neighbours_Å": {"Mg–Se": 2.83, "Pb–Se": 3.05}, "neighbours": {"Pb1": "6 Se at 3.05 Å [PbSe₆ octahedron]", "Pb2": "6 Se (3 at 3.05 and 3 at 3.08 Å) [PbSe₆ octahedron]", "Mg": "6 Se at 2.83 Å [MgSe₆ octahedron, angles 83 to 97°]", "Se1": "6 Pb at 3.05 Å", "Se2": "6 Pb at 3.05 Å", "Se3": "3 Mg at 2.83 Å and 3 Pb at 3.08 Å"}, "lowest_mixture_of_other_formulas": [{"formula": "PbSe", "space_group": "Fm-3m", "share_of_atoms": 0.8, "formation_energy_eV_per_atom": -0.669, "structure_is_from": "the Materials Project"}, {"formula": "MgSe", "space_group": "Fm-3m", "share_of_atoms": 0.2, "formation_energy_eV_per_atom": -1.473, "structure_is_from": "the Materials Project"}], "energy_above_that_mixture_meV_per_atom": 32}, "notes_on_the_results": {"notes": ["With a gap as narrow as this crystal's, r²SCAN+rVV10 can put the wrong valley lowest, as it does in Ge.", "Through its 6 Se, Pb1 shares edges with 12 Pb, and corners with 6 Pb (Pb–Se–Pb 180°). Through its 6 Se, Pb2 shares edges with 9 Pb and 3 Mg, and corners with 3 Pb (Pb–Se–Pb 180°) and 3 Mg. Through its 6 Se, Mg shares edges with 6 Pb and 6 Mg, and corners with 6 Pb.", "No moments survive from a start with parallel spins.", "The band gap is indirect, from Γ to the zone-boundary point k = (0.5, 0, 0.5). The least direct gap lies at Γ. Here k is in the reciprocal axes of the conventional cell."], "on_the_method": {"known_error": "On compounds with a large volume per atom in our tests, it missed measured formation enthalpies by 0.06 eV per atom and volumes by 1.7% on average. Its competing phases and elements may have used any of our builds. Put on one zero, their energies agreed within 0.13 meV per atom in nine of ten, but about one magnetic run in fifty ended in another state."}}, "run_times": {"relaxation_and_ground_state": ["The learned potential PET-MAD, first guess at the structure, which DFT may not use (10 atoms): 13 s on 4 vCPUs (AMD EPYC).", "r²SCAN+rVV10 single point, 3 runs (10 atoms): from 8 s (49 k-points) to 24 s (49 k-points, spin-polarised) on 4 vCPUs (Intel Xeon), summing to 46 s.", "r²SCAN+rVV10 relaxation (10 atoms, 100 k-points, 5 steps): 8 s on 16 vCPUs (Intel Xeon).", "r²SCAN+rVV10 single point with band energies (10 atoms, 100 k-points, bands at 64 k-points): 8 s on 16 vCPUs (Intel Xeon).", "r²SCAN+rVV10 single point with band energies (10 atoms, 100 k-points, bands at 21 k-points): 12 s on 4 vCPUs (Intel Xeon).", "r²SCAN+rVV10+SOC single point with band energies, 2 runs (10 atoms, 49 k-points): 10 s (bands at 9 k-points) and 16 s (with a search for the band edges over many further k-points) on 16 vCPUs (Intel Xeon).", "Together these used 16 vCPU-minutes."]}}